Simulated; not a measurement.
{"step": "CH2CH* → C2H2* + H*", "face": "NiAl(100)", "about": "Part of a network of reactions for the thermal atomic layer deposition of NiAl on itself. The slab was cut from the crystal at rev-vdW-DF2's lattice (a = 2.881 Å), and is 8.6 Å thick, with its lowest 57% of atoms held and Al outermost. In rev-vdW-DF2 its surface energy is 26% above that of the lowest face that was tried, (110), at chemical potentials midway between those of the film's equilibria with its two neighbouring solids. In rev-vdW-DF2's tests of this slab with Cl, CO and an adatom, a finer k-mesh than the energies' moved an energy of adsorption by up to 0.02 eV (1.4%), a wider cell (where the site was the same) by 0.007 eV (0.4%), and more held layers by 0.03 eV (1.9%), where the percentages are of those energies' mean size.", "method": "Plane-wave PAW DFT in our DFT code. rev-vdW-DF2 made the structures and vibrations, from starts that learned potentials proposed, and r²SCAN+rVV10, optB88-vdW and RPBE are single points on those structures. optB88-vdW is close kin to rev-vdW-DF2, so their agreement shows little, and RPBE has no dispersion, so it binds large fragments too weakly. A star marks what is adsorbed. Each fragment is alone in its cell on a clean face, where a film that grows is crowded and rough. Energies are electronic, with no zero-point energy unless they say so. The slab is Al48Ni36, with its lowest 48 atoms held, in a cell of 1.00 nm² by 25 Å, with a dipole correction. Its k-mesh is 2×2 shifted for structures and 3×3 shifted for energies, which are extrapolated from a Gaussian smearing of 0.2 eV. Each energy had a search for lower electronic states. rev-vdW-DF2's also tested for a magnet, and the other methods have spin only where it found one. Wavenumbers are with the slab held still, so by the reduced mass the stretch of a bond to one of its atoms is too low, by up to about half where that atom is much the lighter. Reactants and products are each at their lowest found, and apart, from runs that aren't among those timed here. Atoms count as bonded within 1.22 times the sum of their covalent radii plus 0.1 Å, and hollows of different stacking aren't told apart.", "search": "The learned potential PET-MAD began 18 scans and 40 guesses with the bonds half made, and refined the lowest, which it also tried at 24 other places. Another learned potential climbed from 32 copies of the lowest tops. DFT tried 1 of the lowest paths, and a lower one may exist. Moves between sites and conformers are taken to be faster than the step. One calculator jumped between all these structures, which is the likely cause of any warning on its trajectory's energy.", "known_errors": ["Against 15 barriers of small molecules on Ru, Rh, Ir and NiAl, derived from measurements (three are those of functionals that match molecular beams, one of them RPBE), the mean absolute error was 0.41 eV (46% of the mean size) in rev-vdW-DF2, 0.50 (55%) in r²SCAN+rVV10, 0.35 (39%) in optB88-vdW and 0.16 (18%) in RPBE. On average rev-vdW-DF2 put the 7 from the gas 0.56 eV (77%) too low, the 5 splittings on the surface 0.29 eV (31%) too low and the 3 recombinations 0.28 eV (22%) too high. In rev-vdW-DF2, 29 differences between them of over 0.2 eV (0.87 on average) were 58% off, and 86% had the right sign. So rev-vdW-DF2 missed our pass mark (0.2 eV and 25%, with differences under 50% off and 85% right in sign). RPBE met it. Trends between faces are barely tested. No measured case had a halogen, a precursor or a large ligand, or was on Mo or a silicide.", "A random 162 steps were searched again on PET-MAD alone, about three times as hard and from another seed. In rev-vdW-DF2 its top was over 0.1 eV lower (about 14% of a typical barrier) in 24, and that much higher in 11. Only 10 of the lower ones were converged saddles that lead to the products, and those were at most 0.5 eV lower.", "As a test of the program alone, VASP made r²SCAN+rVV10 single points on the same structures for 1099 steps of smaller fragments without spin. Its barriers differed from our DFT code's by a mean 0.004 eV (0.6% of their mean size), and by at most 0.03."], "outcome": "The top is a saddle that was converged on DFT's forces, with a negative curvature along its mode. DFT relaxations from its two sides gave the structures before and after it. Those could stop at 0.05 eV/Å, so either may be a shelf and no true minimum.", "top_above_the_reactants_eV": {"rev-vdW-DF2": 0.55, "r²SCAN+rVV10": 0.6, "optB88-vdW": 0.52, "RPBE": 0.61, "range": "0.09 eV, 16% of their mean size (0.08 eV without RPBE)"}, "reaction_energy_eV": {"rev-vdW-DF2": -0.32, "r²SCAN+rVV10": -0.2, "optB88-vdW": -0.4, "RPBE": -0.27, "range": "0.20 eV, 67% of their mean size (0.20 eV without RPBE)", "signs": "agree"}, "rates": {"about": "By transition-state theory, at kT/h over the highest in free energy of the top and the two sides, with no tunnelling, diffusion or count of equivalent paths. Where two fragments meet, a constant is per site, and is to be multiplied by both coverages. The adsorbate's atoms vibrate harmonically on a rigid slab, with imaginary modes and those under 50 cm⁻¹ raised to that, which understates the entropy of what is loosely bound.", "°C": [200, 300, 400], "forward": {"rev-vdW-DF2_zero_point_change_to_the_top_eV": -0.1, "rev-vdW-DF2_prefactor_over_the_top_at_300_°C_per_s": "6.5e+12", "log10_rate_constant_per_s": {"rev-vdW-DF2": [8.1, 8.9, 9.5], "r²SCAN+rVV10": [7.5, 8.5, 9.1], "optB88-vdW": [8.4, 9.2, 9.8], "RPBE": [7.4, 8.4, 9.1], "range": [1.0, 0.8, 0.7], "range_without_RPBE": [0.9, 0.7, 0.7]}}, "backward": {"rev-vdW-DF2_zero_point_change_to_the_top_eV": 0.0, "rev-vdW-DF2_prefactor_over_the_top_at_300_°C_per_s": "8.2e+12", "log10_rate_constant_per_s": {"rev-vdW-DF2": [3.7, 5.3, 6.5], "r²SCAN+rVV10": [4.3, 5.9, 6.9], "optB88-vdW": [3.1, 4.9, 6.1], "RPBE": [3.6, 5.2, 6.4], "range": [1.2, 1.0, 0.8], "range_without_RPBE": [1.2, 1.0, 0.8]}}}, "in_rev-vdW-DF2": {"apart": {"CH2CH*": "C to 2 Al (×2)", "C2H2*": "C to 2 Al (×2)", "H*": "H to 1 Al"}, "along_the_path": {"before": {"eV_against_the_top_on_the_structures_mesh": -0.56, "parting_C3–H4_Å": 1.13, "bonded": "C to 2 Al (×2)"}, "top": {"eV_against_the_top_on_the_structures_mesh": 0.0, "parting_C3–H4_Å": 1.82, "bonded": "C to 2 Al; C to 1 Al; H to 1 Al"}, "after": {"eV_against_the_top_on_the_structures_mesh": -0.36, "parting_C3–H4_Å": 3.01, "bonded": "C to 2 Al (×2); H to 1 Al"}}, "at_the_top": {"bonds_to_the_slab_Å": {"C1–Al(s)": [2.05, 2.09], "C3–Al(s)": [2.05], "H4–Al(s)": [1.66]}, "own_bonds_Å": {"C1–H2": 1.1, "C1–C3": 1.44, "C3–H5": 1.1}, "bader_charge_e": -2.3, "bader_charges_e": {"C1": -1.13, "H2": 0.01, "C3": -0.66, "H4": -0.56, "H5": 0.04}, "work_function_eV": {"clean": 4.22, "with_it": 4.12}, "largest_move_of_a_slab_atom_Å": 0.23, "wavenumbers_cm-1": "610i 208 281 353 425 526 660 734 916 1015 1130 1190 1584 2941 2963", "structure_Å": "C1 0.00 0.00 1.53; H2 0.38 -0.42 2.47; C3 -0.99 1.04 1.64; H4 -2.64 0.27 1.67; H5 -1.25 1.36 2.66; Al(s) 1.19 0.74 0.03; Al(s) -0.34 -1.44 0.06; Al(s) -1.23 2.30 0.05; Al(s) -2.85 0.06 0.04"}}, "run_times": ["a search for a fragment's poses with the learned potential PET-MAD (89 atoms): 142 s on 16 vCPUs (Intel Xeon).", "a search for a step's saddles with the learned potential PET-MAD (89 atoms): 982 s on 16 vCPUs (Intel Xeon).", "rev-vdW-DF2 search for a saddle and its ends in our DFT code, with the learned potential PET-MAD choosing the steps (89 atoms): 501 s on 16 vCPUs (AMD EPYC).", "rev-vdW-DF2 relaxation of a slab in our DFT code (84 atoms): 53 s on 16 vCPUs (Intel Xeon).", "rev-vdW-DF2 single point on a slab in our DFT code, with a search for lower electronic states, 3 runs (84 to 89 atoms): 25 to 516 s each on 16 vCPUs (AMD EPYC, Intel Xeon).", "r²SCAN+rVV10 single point on a slab in our DFT code, with a search for lower electronic states, 2 runs (84 to 89 atoms): 159 to 214 s each on 16 vCPUs (Intel Xeon).", "optB88-vdW single point on a slab in our DFT code, with a search for lower electronic states, 2 runs (84 to 89 atoms): 37 to 161 s each on 16 vCPUs (AMD EPYC, Intel Xeon).", "RPBE single point on a slab in our DFT code, with a search for lower electronic states, 2 runs (84 to 89 atoms): 44 to 58 s each on 16 vCPUs (AMD EPYC, Intel Xeon).", "searches for saddles and their ends with a learned potential, and not DFT (89 atoms): 13 s on one shared H100.", "rev-vdW-DF2 force constants of an adsorbate by finite differences in our DFT code (89 atoms): 389 s on 16 vCPUs (AMD EPYC)."]}